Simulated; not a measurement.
{"formula": "Ba2NbN3", "space_group": "Cmce", "property": "elastic stiffness", "method": {"name": "r²SCAN, from the stresses under small strains with the atoms relaxed, at 0 K", "program": "dft", "known_error": "In our tests of r²SCAN on semiconductors and insulators without moments, the bulk modulus was typically 6% from the measured one (167 crystals), and the shear modulus 4%, mostly too high (57)."}, "notes": ["The remaining notes are on the crystal's structure and ground state.", "The gap in r²SCAN is typically 20 to 30% too narrow, by our tests."], "caution": "Some of these results are doubtful; see the notes after them.", "values": {"bulk_modulus_GPa": null, "shear_modulus_GPa": null, "young_modulus_GPa": null, "poisson_ratio": null, "elastically_stable": null, "elastic_constants_GPa": null, "density_g_per_cm3": 5.59}, "structure": {"cell": {"a": 6.17, "b": 11.899, "c": 13.262}, "sites": [["Ba", "8f", 0, 0.0532, 0.142], ["Ba", "8f", 0, 0.1346, 0.5781], ["Nb", "8f", 0, 0.2486, 0.3356], ["N", "8e", 0.25, 0.2889, 0.25], ["N", "8f", 0, 0.0914, 0.3686], ["N", "8f", 0, 0.1587, 0.953]], "relaxed_in": "r²SCAN", "starting_structure": "a guess, made by putting other elements into another crystal's structure, and relaxing or resizing it with learned potentials"}, "ground_state": {"method": "r²SCAN", "program": "dft", "energy_above_hull_meV_per_atom": 6, "magnetic_order": "none"}, "notes_on_the_results": {"notes": ["A strain of about 1% moves atoms by up to 0.40 Å, and that cell ends about 5 meV per atom below the relaxed crystal. So the crystal is unstable, or only a small barrier keeps it from a lower structure, and there are no reliable elastic constants. Atoms of the site N2, counting that element's sites in the structure's order, move furthest, one of them roughly along a, under the strain ε₂ = −1%, ε₅ = +1.5% (x along a and y in the plane of a and b).", "A linear fit to the stresses all the same gives, in GPa, C₁₁ = 120, C₁₂ = 37.7, C₁₃ = 31.2, C₂₂ = 116, C₂₃ = 49.6, C₃₃ = 132, C₄₄ = 25.1, C₅₅ = −24.5, C₆₆ = −11.6 (atoms relaxed under strains of about 1%, x along a and y in the plane of a and b). By those the crystal would be mechanically unstable, but such a fit can't show that it is. These numbers may be far off, and don't count as results.", "That fit includes the lower structure's stress, so its numbers aren't this crystal's.", "The remaining notes are on the crystal's structure and ground state.", "The crystal lies 6 meV per atom above another structure of this formula, one from the Materials Project in space group C2/c."]}, "run_times": {"this_property": ["r²SCAN relaxation in a fixed cell for the elastic constants, 6 runs (24 atoms, 48 k-points): from 15 s (5 steps) to 91 s (6 steps) on 16 vCPUs, summing to 4.7 min."]}}